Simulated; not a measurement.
{"reaction": "[Cu(NH₂OH)₃(H₂O)₃]²⁺ + e⁻ ⇌ [Cu(NH₂OH)₃]⁺ + 3 H₂O", "what": "Reduction of Cu(II) with 3 × hydroxylamine, at a net charge of +2, to Cu(I), with no proton", "ligand": {"name": "hydroxylamine", "as_a_neutral_molecule": "NH₂OH", "SMILES_without_its_movable_protons,_and_with_its_donors_numbered": "[NH2:1][O-:2]"}, "about": "An equilibrium in water at 25 °C and infinite dilution, of the sort that decides what wet etches, cleans and polishes dissolve and keep in solution. A complex here has one central atom, and is given in its lowest form found, with whatever number of bound waters that has. Ions and ligands are crossed to fill series, so many of these species would really precipitate, polymerise or react further, or form too slowly to be seen, and none of that is considered.", "series": ["Reduction of M(II) with 3 × hydroxylamine, at a net charge of +2, to M(I), with no proton", "Reduction of Cu(II) with 3 × L, at a net charge of +2, to Cu(I), with no proton", "Reduction of Cu(II) with n × hydroxylamine, at a net charge of +2, to Cu(I), with no proton", "Reduction of Cu(II) with 3 × hydroxylamine, at a net charge of q, to Cu(I), with no proton"], "method": {"solvent": "There are two models of the water, both inside a continuum. The fuller one gives each solute 12 explicit outer waters, beyond any that are bound to its centre. The other has no outer waters. The continuum has no hydrogen bonds, and hydrates small or highly charged ions too weakly, so without outer waters a reaction that neutralises charge is often too favourable by many powers of ten.", "structures": "The learned potential OrbMol-v2, with a cheap continuum and corrections from DFT, searched the number of bound waters, the donors, the protons' places, the shape and the conformation. The lowest forms were then relaxed in B3LYP-D4 by PySCF, in C-PCM water with SMD's radii, with def2-SVP on H to F, def2-TZVP on heavier atoms (less the main groups' f functions), and diffuse functions on N, chalcogens and halogens. They were ranked by their free energy in ωB97M-V, the main method, less 8 kJ/mol for each bound water, which is our estimate of its gain from outer waters. The lowest was given outer waters, as were any close second and any likely form with one or two more bound waters, which may last only among outer ones. The lowest of those was then taken, by that method and the potential's vibrations, or by DFT's own where those were in doubt. It's used in every method. The model with no outer waters uses the form from which that cluster was begun, which needn't be its own lowest. Except under its clusters, a species is described below as it is with no outer waters.", "outer_waters": "The learned potential searched about 250 arrangements of the outer waters on that form, and B3LYP-D4 relaxed the whole of the likeliest cluster in which the solute keeps its protons and ligands. Its vibrations are from one-sided differences of DFT's forces, less the potential's estimate of their anharmonic error. A solute X has the chemical potential of X(H₂O)₁₂, less that of (H₂O)₁₂ at a twelfth of the liquid's concentration. One minimum so stands for the liquid's many arrangements. Bound waters may come off as it relaxes, which leaves more than 12 outer ones, and those further ones are subtracted at water's own chemical potential. The solute's conformation isn't searched again among the waters, so it may keep an inner hydrogen bond that they would really open. A free ligand, or an ion with only water's ligands, usually has the mean of two or three independent searches. Any CCSD(T) value with outer waters is ωB97M-V's, plus what CCSD(T) changes in the reaction without them, in which each proton is for this counted as H₃O⁺ less H₂O. There is none if a species has another form among the waters.", "free_energies": "All methods share the terms for nuclear motion: a rigid rotor with B3LYP-D4's unscaled harmonic vibrations, from differences of its forces, with Grimme's free-rotor entropy for modes under about 100 cm⁻¹. Small imaginary wavenumbers, which waters' nearly free turns often give, count as real. The terms include the spin's multiplicity and the symmetry number, which for a complex and its clusters is that of its donors on the nearest ideal polyhedron, halved if it's chiral and its ligand isn't. A linear complex has the whole molecule's, if that is larger. Other forms, conformers and orbital degeneracy aren't counted. Solutes are at 1 mol/L, and water is the pure liquid.", "energies": "Final energies are single points by PySCF, in the def2-TZVPD basis with density fitting, in SMD's continuum of water at 25 °C, with SMD18's radii for Br and I and at least 2 Å for each metal. Elements past Kr have def2's scalar-relativistic core potentials, and there is no other relativity, no spin–orbit coupling and no counterpoise correction. The second continuum is C-PCM, with 1.2 times the van der Waals radii (1.32 Å for H, and at least 2.4 Å for metals) and no surface tensions. The values in a vacuum are on the same structures. There most ions with two or more negative charges don't bind their last electrons, which only the basis holds in. Open shells are unrestricted. Several fillings of the centre's open shell were tried where its levels lie close.", "water": "With outer waters, a water molecule's chemical potential is the step from (H₂O)₁₂ to (H₂O)₁₃, by the means of about 16 searches of each. Without them, it's that of one molecule in the continuum, at 55.34 mol/L.", "protons": "With outer waters, the proton's chemical potential is calculated, as the step from (H₂O)₁₂ to H⁺(H₂O)₁₂. Without them it isn't calculated: its hydration free energy is −1112.5 kJ/mol, which Tissandier and colleagues derived from measurements (as given by Kelly, Cramer and Truhlar, J. Phys. Chem. B 111, 408).", "electrons": "The electron is at the standard hydrogen electrode, with H₂ gas at 1 bar calculated in the same method.", "properties": "Charges, spins and Wiberg's bond orders are of ωB97M-V's orbitals in SMD, in intrinsic atomic orbitals that are built on the free atoms' Hartree–Fock orbitals. The frontier levels are that calculation's too, where the lowest empty one is often a diffuse state, and the dipole is about the centre of mass.", "tests": "Of 464 species that were searched again with twice the starts, 13 came out over 14 kJ/mol lower with outer waters, which is 2.5 powers of ten in a constant, and 13 as much higher. The largest fall was 25 kJ/mol. Of 925 searches of outer waters on ions that had several, 1 ended over 25 kJ/mol above their middle one, or the lower of two. Such a stray is left out, but wouldn't be noticed in a complex with a ligand, which nearly always has only one. In 189 reactions with no outer waters, ωB97M-V/def2-QZVPPD was 2.9 kJ/mol from the main method on average (4.2% of their free energies' mean size). In 189 reactions with no outer waters, ωB97M-V by Psi4 was 0.9 kJ/mol from the main method on average (1.3% of their free energies' mean size).", "runs": "The runs below include those on rival forms, whose warnings needn't apply to the forms that are used."}, "results": [{"model": "with 12 outer waters", "equation": "[Cu(NH₂OH)₃(H₂O)₃]²⁺ + e⁻ ⇌ [Cu(NH₂OH)₃]⁺ + 3 H₂O", "known_error": "Against 76 potentials that were measured, or follow from measured constants, ωB97M-V's values with 12 outer waters were 0.20 V off on average (34% of their mean size), with a mean error of +0.12. The other methods' average misses were: PBE0-D3(BJ) 0.19, r²SCAN-D4 0.31, CCSD(T) 0.08 (on 12). Between like-charged cases that differ only in the ion or the ligand, the 104 changes were off by 35% of their measured mean size, and 96% of the 83 of 0.2 V or more had the right sign. Within one oxidation state, the 46 changes were off by 14% of their measured mean size, and 100% of the 35 of 0.2 V or more had the right sign. The check of ωB97M-V, whose marks were 0.3 V, 50% and 85%, was passed. For the 13 with this case's charges, the mean error was +0.08, with a standard deviation of 0.17. For the 12 with this ion, the mean error was −0.09, with a standard deviation of 0.09. Too few have this ligand to give an error for those.", "scatter": "Independent searches of one solute's outer waters scatter by about 6 kJ/mol, which here is a standard deviation of about 0.08 in the value.", "standard potential against the hydrogen electrode, in V": {"ωB97M-V": 0.06, "PBE0-D3(BJ)": 0.1, "r²SCAN-D4": -0.14}, "agreement": "The 3 methods differ in sign, and span 0.24. They share the structures and the model of the water, whose errors aren't in that spread."}, {"model": "with no outer waters", "equation": "[Cu(NH₂OH)₃(H₂O)₃]²⁺ + e⁻ ⇌ [Cu(NH₂OH)₃]⁺ + 3 H₂O", "known_error": "Against 76 potentials that were measured, or follow from measured constants, ωB97M-V's values with no outer waters were 0.47 V off on average (83% of their mean size), with a mean error of +0.43. The other methods' average misses were: PBE0-D3(BJ) 0.36, r²SCAN-D4 0.27, LC-ωPBE-D3(BJ) 0.44, CCSD(T) 0.29 (on 12). Between like-charged cases that differ only in the ion or the ligand, the 104 changes were off by 29% of their measured mean size, and 99% of the 83 of 0.2 V or more had the right sign. Within one oxidation state, the 46 changes were off by 18% of their measured mean size, and 100% of the 35 of 0.2 V or more had the right sign. The check of ωB97M-V, whose marks were 0.3 V, 50% and 85%, was missed. For the 13 with this case's charges, the mean error was +0.54, with a standard deviation of 0.17. For the 12 with this ion, the mean error was +0.38, with a standard deviation of 0.18. Too few have this ligand to give an error for those.", "standard potential against the hydrogen electrode, in V": {"ωB97M-V": 0.66, "PBE0-D3(BJ)": 0.4, "r²SCAN-D4": 0.16, "LC-ωPBE-D3(BJ)": 0.69}, "agreement": "The 4 methods agree in sign, and span 0.53, or 80% of ωB97M-V's value. They share the structures and the model of the water, whose errors aren't in that spread.", "in_another_continuum": {"ωB97M-V in C-PCM": 0.72}}], "free_energy's_parts_kJ_per_mol, with H₂ as the reductant": {"ωB97M-V energy in a vacuum": 639.2, "ωB97M-V SMD solvation": 521.6, "the protons' cited hydration": -1112.5, "B3LYP-D4 nuclear motion, with spin and symmetry": -112.4, "total with no outer waters": -64.0, "ωB97M-V change to the model with outer waters": 58.0, "total with 12 outer waters": -6.0}, "second_search": {"about": "The species were searched again, with twice the starts and other random numbers, and their outer waters once more. The record's other values are the first search's.", "equation": "[Cu(NH₂OH)₃(H₂O)₂]²⁺ + e⁻ ⇌ [Cu(NH₂OH)₃]⁺ + 2 H₂O", "ωB97M-V's standard potential against the hydrogen electrode, in V": {"with 12 outer waters": 0.0, "with no outer waters": 0.63}, "ωB97M-V_free_energy_above_the_first_search's_form_with_no_outer_waters_kJ_per_mol": {"[Cu(NH₂OH)₃(H₂O)₃]²⁺": -3.3, "[Cu(NH₂OH)₃]⁺": 0.1}}, "species": [{"species": "[Cu(NH₂OH)₃(H₂O)₃]²⁺", "spin": "doublet", "spins_tried": ["doublet"], "ωB97M-V_⟨S²⟩": 0.752, "coordination_number": 6, "shape": "octahedral", "opposite_each_other": ["H₂O and H₂O", "H₂O and O on N of NH₂OH", "amine N of NH₂OH and amine N of NH₂OH"], "bonds_to_the_centre": [{"donor": "O on N of NH₂OH", "B3LYP-D4_lengths_Å": [2.022], "ωB97M-V_bond_orders": [0.23]}, {"donor": "amine N of NH₂OH", "B3LYP-D4_lengths_Å": [2.033, 2.037], "ωB97M-V_bond_orders": [0.24, 0.24]}, {"donor": "H₂O", "B3LYP-D4_lengths_Å": [2.079, 2.403, 2.414], "ωB97M-V_bond_orders": [0.15, 0.06, 0.05]}], "ωB97M-V_charges_e": {"Cu": 1.35, "NH₂OH, on average": 0.12, "H₂O, on average": 0.09}, "ωB97M-V_spin_on_the_centre": 0.71, "the_ligands'_movable_protons_are_on": {"O on N": 2, "amine N": 1}, "most_positive_proton": {"on": "O", "ωB97M-V_charge_e": 0.438, "B3LYP-D4_bond_length_Å": 0.972}, "ωB97M-V_levels_eV": {"highest filled": -10.061, "lowest empty": -0.662}, "ωB97M-V_dipole_D": 8.5, "ωB97M-V_SMD_solvation_energy_kJ_per_mol": -896.3, "B3LYP-D4_zero_point_energy_kJ_per_mol": 536.4, "symmetry_number": 2, "searched": {"relaxations by the learned potential": 264, "constitutions ranked by DFT": 32, "forms that DFT began to relax": 9}, "other_forms": [{"form": "[Cu(NH₂OH)₃(H₂O)₂]²⁺", "spin": "doublet", "shape": "square pyramidal", "donors": {"O on N of NH₂OH": 1, "amine N of NH₂OH": 2, "H₂O": 2}, "the_ligands'_movable_protons_are_on": {"amine N": 1, "O on N": 2}, "free_energy_above_it_with_no_outer_waters_kJ_per_mol": {"ωB97M-V": 0.9, "PBE0-D3(BJ)": 1.1, "r²SCAN-D4": 3.2, "LC-ωPBE-D3(BJ)": -2.5}}, {"form": "[Cu(NH₂OH)₃(H₂O)₂]²⁺", "spin": "doublet", "shape": "square pyramidal", "donors": {"amine N of NH₂OH": 1, "O on N of NH₂OH": 2, "H₂O": 2}, "the_ligands'_movable_protons_are_on": {"O on N": 1, "amine N": 2}, "free_energy_above_it_with_no_outer_waters_kJ_per_mol": {"ωB97M-V": 5.6, "PBE0-D3(BJ)": 4.2, "r²SCAN-D4": 2.9, "LC-ωPBE-D3(BJ)": 2.5}}], "B3LYP-D4_harmonic_wavenumbers_cm⁻¹": "8i 41 53 59 79 96 110 130 134 138 154 187 201 203 210 236 242 249 258 269 288 305 311 316 320 348 383 430 445 507 601 627 648 681 747 1015 1023 1055 1200 1208 1219 1238 1316 1319 1507 1507 1528 1568 1570 1580 1585 1606 1612 1619 3201 3264 3400 3413 3441 3442 3454 3517 3517 3738 3758 3759 3811 3840 3841", "B3LYP-D4_atoms_Å": "Cu 0.000 0.000 0.000; N 1.289 -0.755 -1.384; O 2.366 0.103 -1.714; H 1.713 -1.633 -1.067; H 0.791 -0.968 -2.256; N -1.286 0.819 1.345; O -0.756 0.938 2.648; H -1.557 1.759 1.036; H -2.146 0.262 1.408; N 1.558 -1.550 1.896; O 1.293 -0.233 1.537; H 1.647 -1.632 2.920; H 0.784 -2.171 1.574; O -1.451 0.392 -1.436; O -0.746 -2.236 0.467; O 1.061 2.115 -0.479; H -1.856 -0.415 -1.795; H 0.594 2.792 -0.994; H -0.744 -2.914 -0.227; H 2.091 0.981 -1.354; H -1.610 -2.314 0.901; H -1.119 0.877 -2.211; H 2.441 -1.879 1.476; H 1.455 2.584 0.273; H 0.136 0.508 2.548", "forms_compared_with_outer_waters": {"about": "Each is from its own search, and as DFT left it. Their free energies are by ωB97M-V and the learned potential's vibrations, and are unsure by about 10 kJ/mol. ", "forms": [{"form": "[Cu(NH₂OH)₃(H₂O)₃]²⁺", "spin": "doublet", "shape": "octahedral", "donors": {"amine N of NH₂OH": 2, "O on N of NH₂OH": 1, "H₂O": 3}, "the_ligands'_movable_protons_are_on": {"O on N": 2, "amine N": 1}, "free_energy_kJ_per_mol": 0}, {"form": "[Cu(NH₂OH)₃(H₂O)₂]²⁺", "spin": "doublet", "shape": "square pyramidal", "donors": {"O on N of NH₂OH": 1, "amine N of NH₂OH": 2, "H₂O": 2}, "the_ligands'_movable_protons_are_on": {"amine N": 1, "O on N": 2}, "free_energy_kJ_per_mol": 3}]}, "its_clusters_with_outer_waters": [{"hydrogen_bonds_given_to_the_outer_waters": 7, "hydrogen_bonds_taken_from_them": 4, "ωB97M-V_charge_on_them_e": 0.31, "B3LYP-D4_bonds_to_the_centre_Å": {"amine N of NH₂OH": [2.035, 2.036], "O on N of NH₂OH": [2.048], "H₂O": [2.039, 2.386, 2.483]}, "ωB97M-V_chemical_potential_less_that_with_no_outer_waters_kJ_per_mol": -22.1}], "the_first_cluster's_B3LYP-D4_atoms_Å": "Cu 0.000 0.000 0.000; N 1.244 -0.873 -1.355; O 2.400 -0.118 -1.680; H 1.579 -1.793 -1.052; H 0.728 -1.027 -2.227; N -1.275 0.891 1.312; O -0.995 0.586 2.666; H -1.274 1.913 1.213; H -2.231 0.572 1.126; N 1.821 -1.368 1.849; O 1.267 -0.113 1.604; H 1.985 -1.491 2.858; H 1.145 -2.091 1.518; O -1.437 0.308 -1.413; O -0.475 -2.254 0.622; O 1.350 1.990 -0.619; H -1.640 -0.529 -1.911; H 1.198 2.750 -1.234; H -0.576 -2.917 -0.097; H 2.160 0.807 -1.357; H -1.223 -2.336 1.255; H -1.165 0.944 -2.125; H 2.731 -1.458 1.339; H 1.866 2.301 0.159; H -0.054 0.262 2.605; O 0.788 3.812 -2.541; H 0.304 3.116 -3.049; H 1.555 4.043 -3.087; O 2.680 2.177 1.780; H 2.288 1.267 1.809; H 3.635 2.040 1.688; O 3.874 -3.910 -0.718; H 3.555 -4.430 0.035; H 3.997 -2.998 -0.366; O 1.985 -3.838 -2.738; H 2.176 -3.026 -3.260; H 2.667 -3.856 -2.024; O -0.445 -3.843 -1.617; H 0.467 -3.861 -2.030; H -0.776 -4.753 -1.657; O -0.703 1.778 -3.584; H -1.468 2.104 -4.082; H -0.397 0.963 -4.073; O 4.082 -1.306 0.166; H 3.678 -0.747 -0.537; H 4.920 -0.882 0.405; O -1.773 -1.894 -2.916; H -2.653 -2.180 -3.203; H -1.354 -2.679 -2.474; O 2.482 -1.480 -4.161; H 3.187 -1.502 -4.852; H 2.776 -0.846 -3.480; O -0.077 -0.576 -4.725; H -0.653 -1.133 -4.156; H 0.840 -0.908 -4.579; O -2.343 -1.957 2.633; H -2.242 -2.526 3.412; H -1.919 -1.109 2.881; O 4.370 -1.653 -6.151; H 5.219 -2.008 -5.844; H 4.596 -0.804 -6.564"}, {"species": "[Cu(NH₂OH)₃]⁺", "spin": "singlet", "coordination_number": 3, "shape": "trigonal planar", "bonds_to_the_centre": [{"donor": "amine N of NH₂OH", "B3LYP-D4_lengths_Å": [2.0, 2.047, 2.075], "ωB97M-V_bond_orders": [0.21, 0.18, 0.15]}], "ωB97M-V_charges_e": {"Cu": 0.74, "NH₂OH, on average": 0.09}, "the_ligands'_movable_protons_are_on": {"O on N": 3}, "most_positive_proton": {"on": "O", "ωB97M-V_charge_e": 0.424, "B3LYP-D4_bond_length_Å": 0.975}, "ωB97M-V_levels_eV": {"highest filled": -8.826, "lowest empty": 0.749}, "ωB97M-V_dipole_D": 3.23, "ωB97M-V_SMD_solvation_energy_kJ_per_mol": -282.3, "B3LYP-D4_zero_point_energy_kJ_per_mol": 335.9, "symmetry_number": 6, "searched": {"relaxations by the learned potential": 264, "constitutions ranked by DFT": 18, "forms that DFT began to relax": 9}, "other_forms": [{"form": "[Cu(NH₂OH)₃]⁺", "spin": "singlet", "shape": "T-shaped", "donors": {"amine N of NH₂OH": 2, "O on N of NH₂OH": 1}, "the_ligands'_movable_protons_are_on": {"O on N": 2, "amine N": 1}, "free_energy_above_it_with_no_outer_waters_kJ_per_mol": {"ωB97M-V": 7.8, "PBE0-D3(BJ)": 0.2, "r²SCAN-D4": -0.9, "LC-ωPBE-D3(BJ)": 7.0}}], "B3LYP-D4_harmonic_wavenumbers_cm⁻¹": "23 36 53 64 107 137 146 203 221 247 303 327 375 411 479 521 547 568 951 964 968 1193 1205 1207 1319 1321 1329 1383 1401 1496 1600 1604 1608 3436 3448 3449 3507 3510 3513 3514 3707 3768", "B3LYP-D4_atoms_Å": "Cu 0.000 0.000 0.000; N 1.762 0.424 -1.010; O 1.543 0.349 -2.418; H 2.158 1.349 -0.813; H 2.483 -0.267 -0.769; N -1.214 -0.976 -1.328; O -0.702 -1.250 -2.636; H -1.481 -1.890 -0.948; H -2.095 -0.469 -1.471; N -0.325 0.471 1.917; O 0.715 1.119 2.662; H -0.562 -0.367 2.459; H -1.137 1.093 1.997; H 2.408 0.355 -2.868; H 0.139 -0.744 -2.688; H 1.462 1.196 2.047", "forms_compared_with_outer_waters": {"about": "Each is from its own search, and as DFT left it. Their free energies are by ωB97M-V and the learned potential's vibrations, and are unsure by about 10 kJ/mol. ", "forms": [{"form": "[Cu(NH₂OH)₃]⁺", "spin": "singlet", "shape": "trigonal planar", "donors": {"amine N of NH₂OH": 3}, "the_ligands'_movable_protons_are_on": {"O on N": 3}, "free_energy_kJ_per_mol": 0}, {"form": "[Cu(NH₂OH)₃]⁺", "spin": "singlet", "shape": "T-shaped", "donors": {"amine N of NH₂OH": 3}, "the_ligands'_movable_protons_are_on": {"O on N": 3}, "free_energy_kJ_per_mol": 5}]}, "its_clusters_with_outer_waters": [{"hydrogen_bonds_given_to_the_outer_waters": 4, "hydrogen_bonds_taken_from_them": 3, "ωB97M-V_charge_on_them_e": 0.11, "B3LYP-D4_bonds_to_the_centre_Å": {"amine N of NH₂OH": [1.993, 2.019, 2.089]}, "ωB97M-V_chemical_potential_less_that_with_no_outer_waters_kJ_per_mol": 1.8}], "the_first_cluster's_B3LYP-D4_atoms_Å": "Cu 0.000 0.000 0.000; N 1.501 -0.049 -1.452; O 0.943 -0.057 -2.766; H 2.083 0.790 -1.379; H 2.137 -0.851 -1.387; N -1.671 -0.682 -0.905; O -1.566 -1.086 -2.279; H -2.081 -1.491 -0.429; H -2.380 0.070 -0.873; N 0.439 0.962 1.689; O 1.562 1.855 1.622; H 0.563 0.394 2.534; H -0.360 1.584 1.874; H 1.701 0.153 -3.395; H -0.687 -0.762 -2.582; H 2.310 1.337 1.213; O -1.963 2.769 1.274; H -2.447 3.459 1.751; H -2.618 2.367 0.651; O -3.525 1.674 -0.655; H -3.302 2.089 -1.524; H -4.330 1.142 -0.838; O 3.059 0.807 -4.028; H 3.444 0.400 -4.842; H 2.761 1.720 -4.269; O -2.876 2.588 -3.173; H -1.891 2.573 -3.107; H -3.124 1.714 -3.544; O -3.677 -0.062 -3.714; H -2.902 -0.494 -3.281; H -3.799 -0.520 -4.559; O 4.689 1.189 -1.815; H 4.145 1.011 -2.620; H 5.551 0.787 -1.997; O 2.028 3.317 -4.341; H 1.203 3.137 -3.823; H 1.723 3.572 -5.225; O -0.133 2.560 -2.817; H 0.122 1.613 -2.808; H 0.010 2.877 -1.887; O 0.209 3.526 -0.289; H 0.884 3.058 0.243; H -0.621 3.360 0.218; O 3.738 0.585 0.686; H 3.707 -0.381 0.758; H 4.077 0.768 -0.226; O -5.576 0.085 -1.699; H -4.980 -0.069 -2.470; H -5.704 -0.789 -1.300; O 4.149 -0.343 -6.278; H 5.043 -0.688 -6.121; H 3.644 -1.110 -6.591"}], "run_times": ["a search by a learned potential (OrbMol-v2, with a cheap continuum), with single points and forces by B3LYP-D4 in C-PCM water in PySCF, 4 runs (22 to 25 atoms): 444 to 987 s each on 16 vCPUs (AMD EPYC, Intel Xeon).", "relaxation of the likeliest forms by B3LYP-D4 in C-PCM water, in PySCF, 2 runs (25 atoms): 688 to 1,036 s each on 16 vCPUs (AMD EPYC).", "a search by a learned potential (OrbMol-v2, with a cheap continuum), with single points by B3LYP-D4 in C-PCM water in PySCF (3 atoms): 18 s on 8 vCPUs (AMD EPYC).", "relaxation of the likeliest forms by B3LYP-D4 in C-PCM water, in PySCF (3 atoms): 17 s on 4 vCPUs (AMD EPYC).", "vibrations by B3LYP-D4 in C-PCM water, in PySCF, 2 runs (2 to 3 atoms): 5 to 7 s each on 4 vCPUs (AMD EPYC).", "def2-TZVPD single points in PySCF, in four functionals in SMD water, and in ωB97M-V also in C-PCM and a vacuum, 15 runs (2 to 25 atoms): 5 to 2,416 s each on 4 vCPUs (AMD EPYC, Intel Xeon).", "vibrations by B3LYP-D4 in C-PCM water, in PySCF, 10 runs (16 to 25 atoms): 166 to 1,133 s each on 16 vCPUs (AMD EPYC, Intel Xeon).", "a search of outer waters by a learned potential (OrbMol-v2, with a cheap continuum), 9 runs (52 to 61 atoms): 472 to 1,056 s each on 32 vCPUs (AMD EPYC, Intel Xeon).", "relaxation with outer waters by B3LYP-D4 in C-PCM water, in PySCF, 3 runs (58 to 61 atoms): 964 to 1,078 s each on 32 vCPUs (AMD EPYC).", "def2-TZVPD single points in PySCF, in three functionals in SMD water, 3 runs (58 to 61 atoms): 1,139 to 1,463 s each on 32 vCPUs (AMD EPYC).", "vibrations with outer waters by B3LYP-D4 in C-PCM water, in PySCF, 12 runs (52 to 61 atoms): 1,664 to 3,523 s each on 32 vCPUs (AMD EPYC, Intel Xeon).", "relaxation of the likeliest forms by B3LYP-D4 in C-PCM water, in PySCF, 2 runs (19 to 22 atoms): 688 to 848 s each on 8 vCPUs (AMD EPYC, Intel Xeon).", "a search for forms with more bound waters by a learned potential (OrbMol-v2, with a cheap continuum), with single points by B3LYP-D4 in C-PCM water in PySCF, 2 runs (19 atoms): 50 to 63 s each on 8 vCPUs (AMD EPYC).", "relaxation with outer waters by B3LYP-D4 in C-PCM water, in PySCF, 6 runs (52 to 55 atoms): 502 to 1,034 s each on 16 vCPUs (AMD EPYC).", "def2-TZVPD single points in PySCF, in three functionals in SMD water, 4 runs (52 to 55 atoms): 1,006 to 1,456 s each on 16 vCPUs (AMD EPYC, Intel Xeon).", "relaxation by B3LYP-D4 in C-PCM water, in PySCF (2 atoms): 17 s on 4 vCPUs (AMD EPYC)."]}